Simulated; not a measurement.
{"material": "Zn₀.₅₆₂₅Mg₀.₄₃₇₅S₀.₃₁₂₅Se₀.₆₈₇₅/AlP₀.₆₈₇₅Sb₀.₃₁₂₅ on AlP₀.₆₈₇₅Sb₀.₃₁₂₅(110)", "family": "junctions between semiconductors of different families", "design": {"substrate": "AlP0.6875Sb0.3125", "face": "110", "first": "Zn0.5625Mg0.4375S0.3125Se0.6875", "second": "AlP0.6875Sb0.3125"}, "junction": "Zn₀.₅₆₂₅Mg₀.₄₃₇₅S₀.₃₁₂₅Se₀.₆₈₇₅/AlP₀.₆₈₇₅Sb₀.₃₁₂₅ on AlP₀.₆₈₇₅Sb₀.₃₁₂₅(110)", "substrate": "AlP0.6875Sb0.3125", "face": "110", "method": "VASP. Each layer is strained to the substrate's lattice and relaxed in r²SCAN+rVV10. Its band edges are HSE06's, plus the shift that spin–orbit coupling gives the valence edge in r²SCAN. A superlattice of the two, relaxed in r²SCAN, lines them up. An alloy's conduction edge is the centre of its lowest unfolded valley. Its valence edge comes from the centre of its cell's three top levels, split again by the standard three-band formula, with its parents' calculated splitting under this strain and the cell's own strength of spin–orbit coupling.", "check_against_measurements": {"summary": "Against 14 measured junctions between families, the barrier for holes missed by 0.38 eV on average and by up to 0.75. Ten have germanium or its tin alloy as one side, six of them from one laboratory, and all ten steps came out too large in size. Only two join a III–V to a II–VI, and both came out about 0.2 eV too small. The other two, with silicon and copper chloride, came out 0.6 eV too small, and silicon-rich layers were left out of these rules after that was seen. Ten were measured on (001), where the offset depends on the interface's make-up, and all were calculated on (110). Barriers for electrons missed by 0.34 on average, their changes were no better than predicting none, and the gaps weren't scored.", "properties": {"barrier for holes": {"bar": "missed, with values 0.38 eV off on average against a bar of 0.34, though its error in a change is 0.17 where predicting no change has 0.49", "least_change_taken_as_resolved": "0.65 eV"}}, "failed": {"barrier for electrons": "an error in a change of 0.34 eV, against a bar of 0.17 and 0.33 for predicting no change"}}, "limits": "The atoms are at rest and the interfaces abrupt. Each layer is taken as coherent and uniform, whether or not it could be grown so. This method's gaps are mostly too small, by up to about 0.3 eV in cubic III–V compounds, 0.5 in cubic II–VI ones and 0.9 in ZnO, so it can close a narrow gap that is really open. Real interfaces between families mix and dope each other, which is left out. Against the centre of the top levels in cells of 256 atoms, in r²SCAN without spin–orbit coupling, an alloy's valence edge was mostly within 0.04 eV, but up to 0.12 too low in alloys of very unlike anions, whose highest, partly localised level lay up to 0.18 above it. The small cell also mixes the valleys, so the conduction edge can lie 0.3 eV above the cell's lowest level, and is then uncertain by about 0.1.", "definition": "A barrier is the step in energy that a carrier meets in passing from the first layer into the second, as the mean of the superlattice's two interfaces. For electrons it is the second layer's conduction edge less the first's, and for holes the first layer's valence edge less the second's.", "barriers_eV": {"HSE06": {"electrons": -0.127, "holes": -1.369}, "HSE06 with spin–orbit coupling": {"electrons": -0.127, "holes": -1.376}}, "alignment_as_calculated": "of type I, with both carriers in the second layer, though its smaller barrier is near enough to zero for the method's error to change the type", "first_layer": {"material": "Zn0.5625Mg0.4375S0.3125Se0.6875", "cell": "one special quasirandom structure of 32 atoms", "unstrained_a_by_Vegards_law_A": 5.685, "mean_strain_in_plane_percent": -0.04, "strain_along_growth_axis_percent": 0.12, "mean_tensile_stress_in_plane_GPa": 0.1, "mean_bond_lengths_A": {"Mg–S": 2.459, "Mg–Se": 2.542, "Zn–S": 2.354, "Zn–Se": 2.455}, "band_gap_eV": {"HSE06": 3.075, "HSE06 with spin–orbit coupling": 2.971}, "HSE06_valleys_above_conduction_edge_eV": {"Γ": [0.0], "X": [0.99, 0.99, 0.95], "Δ": [1.15, 1.15, 1.12], "L": [1.33, 1.34, 1.38, 1.4]}, "splitting_of_top_two_valence_bands_from_its_parents_under_this_strain_eV": 0.002, "small_cells_own_highest_level_above_the_valence_edge_eV": 0.017, "structure_before_relaxing": {"cell_A": [[8.037, 0.0, 0.0], [0.0, 11.366, 0.0], [0.0, 0.0, 8.041]], "symbols": ["Zn", "S", "Mg", "S", "Mg", "S", "Zn", "Se", "Zn", "Se", "Mg", "Se", "Zn", "Se", "Zn", "Se", "Mg", "S", "Zn", "Se", "Mg", "Se", "Zn", "Se", "Zn", "Se", "Mg", "S", "Mg", "Se", "Zn", "Se"], "positions_A": [[0.0, 0.0, 1.005], [0.0, 1.421, 3.016], [2.009, 2.842, 3.016], [2.009, 4.262, 1.005], [0.0, 0.0, 5.026], [0.0, 1.421, 7.036], [2.009, 2.842, 7.036], [2.009, 4.262, 5.026], [0.0, 5.683, 1.005], [0.0, 7.104, 3.016], [2.009, 8.524, 3.016], [2.009, 9.945, 1.005], [0.0, 5.683, 5.026], [0.0, 7.104, 7.036], [2.009, 8.524, 7.036], [2.009, 9.945, 5.026], [4.018, 0.0, 1.005], [4.018, 1.421, 3.016], [6.028, 2.842, 3.016], [6.028, 4.262, 1.005], [4.018, 0.0, 5.026], [4.018, 1.421, 7.036], [6.028, 2.842, 7.036], [6.028, 4.262, 5.026], [4.018, 5.683, 1.005], [4.018, 7.104, 3.016], [6.028, 8.524, 3.016], [6.028, 9.945, 1.005], [4.018, 5.683, 5.026], [4.018, 7.104, 7.036], [6.028, 8.524, 7.036], [6.028, 9.945, 5.026]]}, "structure_after_relaxing": {"cell_A": [[8.037, 0.0, 0.0], [0.0, 11.366, 0.0], [0.0, 0.0, 8.049]], "symbols": ["Zn", "S", "Mg", "S", "Mg", "S", "Zn", "Se", "Zn", "Se", "Mg", "Se", "Zn", "Se", "Zn", "Se", "Mg", "S", "Zn", "Se", "Mg", "Se", "Zn", "Se", "Zn", "Se", "Mg", "S", "Mg", "Se", "Zn", "Se"], "positions_A": [[-0.072, 0.071, 0.973], [-0.065, 1.402, 2.923], [1.968, 2.799, 2.894], [2.004, 4.291, 0.946], [-0.006, 0.153, 5.061], [0.006, 1.487, 7.142], [1.923, 2.871, 7.143], [1.932, 4.174, 5.072], [0.054, 5.604, 0.987], [-0.005, 6.955, 3.017], [1.984, 8.5, 2.994], [1.941, 10.024, 0.965], [-0.02, 5.633, 5.074], [-0.008, 7.083, 7.067], [1.986, 8.531, 7.072], [1.995, 9.953, 5.075], [4.104, 0.031, 1.035], [4.066, 1.489, 2.991], [6.052, 2.765, 2.979], [6.041, 4.24, 1.01], [4.023, 0.105, 5.002], [4.008, 1.558, 7.075], [6.113, 2.817, 7.087], [6.092, 4.138, 5.029], [3.974, 5.601, 0.958], [4.031, 7.022, 2.942], [6.063, 8.549, 2.931], [6.108, 9.993, 0.95], [4.021, 5.627, 5.062], [4.03, 7.157, 7.114], [6.057, 8.569, 7.129], [6.043, 9.933, 5.084]]}}, "second_layer": {"material": "AlP0.6875Sb0.3125", "cell": "one special quasirandom structure of 32 atoms", "unstrained_a_by_Vegards_law_A": 5.683, "mean_strain_in_plane_percent": 0.0, "strain_along_growth_axis_percent": -0.12, "mean_tensile_stress_in_plane_GPa": 0.3, "mean_bond_lengths_A": {"Al–P": 2.4, "Al–Sb": 2.606}, "band_gap_eV": {"HSE06": 1.579, "HSE06 with spin–orbit coupling": 1.468}, "HSE06_valleys_above_conduction_edge_eV": {"X": [0.02, 0.02, 0.0], "Δ": [0.15, 0.15, 0.11], "L": [0.9, 0.89, 0.86, 0.9], "Γ": [1.25]}, "splitting_of_top_two_valence_bands_from_its_parents_under_this_strain_eV": 0.0, "small_cells_own_highest_level_above_the_valence_edge_eV": 0.141, "structure_before_relaxing": {"cell_A": [[8.037, 0.0, 0.0], [0.0, 11.366, 0.0], [0.0, 0.0, 8.037]], "symbols": ["Al", "P", "Al", "P", "Al", "Sb", "Al", "P", "Al", "P", "Al", "P", "Al", "P", "Al", "Sb", "Al", "P", "Al", "P", "Al", "P", "Al", "P", "Al", "P", "Al", "Sb", "Al", "Sb", "Al", "Sb"], "positions_A": [[0.0, 0.0, 1.005], [0.0, 1.421, 3.014], [2.009, 2.842, 3.014], [2.009, 4.262, 1.005], [0.0, 0.0, 5.023], [0.0, 1.421, 7.032], [2.009, 2.842, 7.032], [2.009, 4.262, 5.023], [0.0, 5.683, 1.005], [0.0, 7.104, 3.014], [2.009, 8.524, 3.014], [2.009, 9.945, 1.005], [0.0, 5.683, 5.023], [0.0, 7.104, 7.032], [2.009, 8.524, 7.032], [2.009, 9.945, 5.023], [4.018, 0.0, 1.005], [4.018, 1.421, 3.014], [6.028, 2.842, 3.014], [6.028, 4.262, 1.005], [4.018, 0.0, 5.023], [4.018, 1.421, 7.032], [6.028, 2.842, 7.032], [6.028, 4.262, 5.023], [4.018, 5.683, 1.005], [4.018, 7.104, 3.014], [6.028, 8.524, 3.014], [6.028, 9.945, 1.005], [4.018, 5.683, 5.023], [4.018, 7.104, 7.032], [6.028, 8.524, 7.032], [6.028, 9.945, 5.023]]}, "structure_after_relaxing": {"cell_A": [[8.037, 0.0, 0.0], [0.0, 11.366, 0.0], [0.0, 0.0, 8.027]], "symbols": ["Al", "P", "Al", "P", "Al", "Sb", "Al", "P", "Al", "P", "Al", "P", "Al", "P", "Al", "Sb", "Al", "P", "Al", "P", "Al", "P", "Al", "P", "Al", "P", "Al", "Sb", "Al", "Sb", "Al", "Sb"], "positions_A": [[0.141, 0.023, 1.177], [0.022, 1.572, 2.959], [2.003, 2.892, 3.004], [2.007, 4.261, 1.045], [-0.002, 0.169, 4.823], [0.009, 1.515, 7.049], [2.127, 3.025, 7.024], [2.009, 4.258, 4.97], [0.004, 5.605, 1.018], [0.027, 6.976, 2.99], [2.023, 8.368, 2.894], [2.019, 9.943, 1.075], [0.027, 5.63, 5.005], [0.051, 6.962, 7.049], [1.863, 8.53, 7.181], [2.016, 9.942, 4.986], [3.886, 0.128, 1.013], [3.996, 1.543, 2.986], [6.033, 2.866, 2.984], [6.028, 4.265, 1.046], [4.005, 0.266, 5.024], [3.989, 1.554, 7.058], [5.893, 2.997, 7.044], [6.028, 4.261, 4.972], [4.016, 5.527, 1.144], [3.984, 6.977, 2.983], [6.008, 8.226, 3.0], [6.02, 9.947, 1.054], [3.998, 5.554, 4.862], [3.998, 7.01, 7.035], [6.207, 8.388, 7.024], [6.009, 9.944, 4.959]]}}, "superlattice_before_relaxing": {"cell_A": [[8.037, 0.0, 0.0], [0.0, 11.366, 0.0], [0.0, 0.0, 32.153]], "symbols": ["Zn", "S", "Mg", "S", "Mg", "S", "Zn", "Se", "Zn", "Se", "Mg", "Se", "Zn", "Se", "Zn", "Se", "Mg", "S", "Zn", "Se", "Mg", "Se", "Zn", "Se", "Zn", "Se", "Mg", "S", "Mg", "Se", "Zn", "Se", "Zn", "S", "Mg", "S", "Mg", "S", "Zn", "Se", "Zn", "Se", "Mg", "Se", "Zn", "Se", "Zn", "Se", "Mg", "S", "Zn", "Se", "Mg", "Se", "Zn", "Se", "Zn", "Se", "Mg", "S", "Mg", "Se", "Zn", "Se", "Al", "P", "Al", "P", "Al", "Sb", "Al", "P", "Al", "P", "Al", "P", "Al", "P", "Al", "Sb", "Al", "P", "Al", "P", "Al", "P", "Al", "P", "Al", "P", "Al", "Sb", "Al", "Sb", "Al", "Sb", "Al", "P", "Al", "P", "Al", "Sb", "Al", "P", "Al", "P", "Al", "P", "Al", "P", "Al", "Sb", "Al", "P", "Al", "P", "Al", "P", "Al", "P", "Al", "P", "Al", "Sb", "Al", "Sb", "Al", "Sb"], "positions_A": [[7.965, 0.071, 0.973], [7.972, 1.402, 2.923], [1.968, 2.799, 2.894], [2.004, 4.291, 0.946], [8.031, 0.153, 5.061], [0.006, 1.487, 7.142], [1.923, 2.871, 7.143], [1.932, 4.174, 5.072], [0.054, 5.604, 0.987], [8.032, 6.955, 3.017], [1.984, 8.5, 2.994], [1.941, 10.024, 0.965], [8.017, 5.633, 5.074], [8.029, 7.083, 7.067], [1.986, 8.531, 7.072], [1.995, 9.953, 5.075], [4.104, 0.031, 1.035], [4.066, 1.489, 2.991], [6.052, 2.765, 2.979], [6.041, 4.24, 1.01], [4.023, 0.105, 5.002], [4.008, 1.558, 7.075], [6.113, 2.817, 7.087], [6.092, 4.138, 5.029], [3.974, 5.601, 0.958], [4.031, 7.022, 2.942], [6.063, 8.549, 2.931], [6.108, 9.993, 0.95], [4.021, 5.627, 5.062], [4.03, 7.157, 7.114], [6.057, 8.569, 7.129], [6.043, 9.933, 5.084], [7.965, 0.071, 9.022], [7.972, 1.402, 10.973], [1.968, 2.799, 10.943], [2.004, 4.291, 8.995], [8.031, 0.153, 13.11], [0.006, 1.487, 15.191], [1.923, 2.871, 15.192], [1.932, 4.174, 13.121], [0.054, 5.604, 9.036], [8.032, 6.955, 11.066], [1.984, 8.5, 11.043], [1.941, 10.024, 9.014], [8.017, 5.633, 13.124], [8.029, 7.083, 15.116], [1.986, 8.531, 15.121], [1.995, 9.953, 13.124], [4.104, 0.031, 9.084], [4.066, 1.489, 11.04], [6.052, 2.765, 11.028], [6.041, 4.24, 9.06], [4.023, 0.105, 13.051], [4.008, 1.558, 15.124], [6.113, 2.817, 15.136], [6.092, 4.138, 13.078], [3.974, 5.601, 9.008], [4.031, 7.022, 10.992], [6.063, 8.549, 10.98], [6.108, 9.993, 8.999], [4.021, 5.627, 13.111], [4.03, 7.157, 15.163], [6.057, 8.569, 15.178], [6.043, 9.933, 13.133], [0.141, 0.023, 17.275], [0.022, 1.572, 19.057], [2.003, 2.892, 19.102], [2.007, 4.261, 17.143], [8.035, 0.169, 20.921], [0.009, 1.515, 23.147], [2.127, 3.025, 23.122], [2.009, 4.258, 21.068], [0.004, 5.605, 17.116], [0.027, 6.976, 19.088], [2.023, 8.368, 18.992], [2.019, 9.943, 17.174], [0.027, 5.63, 21.103], [0.051, 6.962, 23.147], [1.863, 8.53, 23.279], [2.016, 9.942, 21.084], [3.886, 0.128, 17.111], [3.996, 1.543, 19.084], [6.033, 2.866, 19.082], [6.028, 4.265, 17.144], [4.005, 0.266, 21.122], [3.989, 1.554, 23.156], [5.893, 2.997, 23.143], [6.028, 4.261, 21.07], [4.016, 5.527, 17.242], [3.984, 6.977, 19.081], [6.008, 8.226, 19.098], [6.02, 9.947, 17.152], [3.998, 5.554, 20.96], [3.998, 7.01, 23.133], [6.207, 8.388, 23.122], [6.009, 9.944, 21.057], [0.141, 0.023, 25.303], [0.022, 1.572, 27.084], [2.003, 2.892, 27.129], [2.007, 4.261, 25.17], [8.035, 0.169, 28.948], [0.009, 1.515, 31.175], [2.127, 3.025, 31.149], [2.009, 4.258, 29.095], [0.004, 5.605, 25.143], [0.027, 6.976, 27.116], [2.023, 8.368, 27.019], [2.019, 9.943, 25.201], [0.027, 5.63, 29.13], [0.051, 6.962, 31.175], [1.863, 8.53, 31.307], [2.016, 9.942, 29.111], [3.886, 0.128, 25.139], [3.996, 1.543, 27.111], [6.033, 2.866, 27.11], [6.028, 4.265, 25.172], [4.005, 0.266, 29.149], [3.989, 1.554, 31.184], [5.893, 2.997, 31.17], [6.028, 4.261, 29.097], [4.016, 5.527, 25.27], [3.984, 6.977, 27.109], [6.008, 8.226, 27.125], [6.02, 9.947, 25.18], [3.998, 5.554, 28.988], [3.998, 7.01, 31.161], [6.207, 8.388, 31.15], [6.009, 9.944, 29.085]]}, "superlattice_after_relaxing": {"cell_A": [[8.037, 0.0, 0.0], [0.0, 11.366, 0.0], [0.0, 0.0, 32.153]], "symbols": ["Zn", "S", "Mg", "S", "Mg", "S", "Zn", "Se", "Zn", "Se", "Mg", "Se", "Zn", "Se", "Zn", "Se", "Mg", "S", "Zn", "Se", "Mg", "Se", "Zn", "Se", "Zn", "Se", "Mg", "S", "Mg", "Se", "Zn", "Se", "Zn", "S", "Mg", "S", "Mg", "S", "Zn", "Se", "Zn", "Se", "Mg", "Se", "Zn", "Se", "Zn", "Se", "Mg", "S", "Zn", "Se", "Mg", "Se", "Zn", "Se", "Zn", "Se", "Mg", "S", "Mg", "Se", "Zn", "Se", "Al", "P", "Al", "P", "Al", "Sb", "Al", "P", "Al", "P", "Al", "P", "Al", "P", "Al", "Sb", "Al", "P", "Al", "P", "Al", "P", "Al", "P", "Al", "P", "Al", "Sb", "Al", "Sb", "Al", "Sb", "Al", "P", "Al", "P", "Al", "Sb", "Al", "P", "Al", "P", "Al", "P", "Al", "P", "Al", "Sb", "Al", "P", "Al", "P", "Al", "P", "Al", "P", "Al", "P", "Al", "Sb", "Al", "Sb", "Al", "Sb"], "positions_A": [[7.964, -0.008, 1.06], [7.985, 1.292, 3.024], [1.98, 2.678, 2.882], [2.011, 4.201, 0.926], [8.023, 0.042, 5.134], [0.002, 1.383, 7.187], [1.926, 2.753, 7.144], [1.938, 4.049, 5.065], [0.064, 5.616, 0.824], [8.043, 6.827, 2.98], [1.989, 8.375, 3.057], [1.968, 9.928, 1.02], [8.021, 5.515, 5.053], [8.029, 6.963, 7.066], [1.982, 8.431, 7.098], [1.995, 9.86, 5.104], [4.124, 0.048, 0.837], [4.072, 1.357, 2.921], [6.058, 2.634, 2.957], [6.042, 4.172, 1.003], [4.03, 0.004, 4.97], [4.008, 1.426, 7.078], [6.105, 2.71, 7.094], [6.091, 4.017, 5.02], [3.974, 5.521, 1.062], [4.024, 6.905, 3.067], [6.059, 8.393, 3.005], [6.102, 9.877, 1.042], [4.024, 5.494, 5.15], [4.023, 7.049, 7.167], [6.055, 8.455, 7.134], [6.04, 9.829, 5.101], [7.965, -0.037, 9.063], [7.977, 1.307, 11.006], [1.984, 2.682, 10.97], [1.995, 4.164, 9.011], [8.015, 0.068, 13.14], [0.031, 1.446, 15.222], [1.93, 2.902, 15.326], [1.95, 4.033, 13.141], [0.048, 5.49, 9.051], [8.036, 6.829, 11.103], [1.978, 8.395, 11.112], [1.938, 9.903, 9.063], [8.041, 5.489, 13.163], [8.07, 7.009, 15.142], [1.991, 8.625, 15.279], [1.989, 9.886, 13.17], [4.098, -0.08, 9.119], [4.071, 1.372, 11.092], [6.052, 2.663, 11.078], [6.026, 4.126, 9.087], [4.03, 0.019, 13.136], [3.989, 1.476, 15.271], [6.111, 2.848, 15.362], [6.094, 4.003, 13.161], [3.953, 5.487, 9.055], [4.02, 6.909, 11.037], [6.064, 8.409, 10.923], [6.104, 9.889, 8.988], [4.021, 5.485, 13.128], [3.971, 7.057, 15.145], [6.035, 8.451, 15.021], [6.038, 9.844, 13.007], [0.121, 0.146, 17.147], [0.017, 1.677, 18.964], [2.005, 3.002, 19.113], [2.0, 4.348, 17.155], [8.034, 0.266, 20.837], [0.007, 1.607, 23.082], [2.121, 3.127, 23.113], [2.009, 4.37, 21.07], [-0.0, 5.644, 17.207], [0.024, 7.082, 19.104], [2.008, 8.476, 18.961], [1.993, 10.043, 17.154], [0.023, 5.737, 21.106], [0.047, 7.077, 23.136], [1.86, 8.637, 23.254], [2.016, 10.043, 21.059], [3.893, 0.097, 17.291], [3.998, 1.647, 19.13], [6.026, 2.984, 19.094], [6.03, 4.35, 17.15], [4.007, 0.363, 21.141], [3.988, 1.663, 23.149], [5.896, 3.1, 23.119], [6.024, 4.375, 21.067], [4.011, 5.633, 17.132], [3.983, 7.079, 18.987], [6.016, 8.338, 19.046], [6.038, 9.999, 17.046], [3.997, 5.672, 20.903], [3.999, 7.123, 23.087], [6.207, 8.507, 23.124], [6.008, 10.04, 21.031], [0.141, 0.134, 25.26], [0.027, 1.67, 27.058], [2.001, 3.009, 27.113], [2.003, 4.373, 25.153], [8.039, 0.254, 28.921], [-0.002, 1.553, 31.17], [2.124, 3.051, 31.056], [1.997, 4.391, 29.082], [0.002, 5.718, 25.118], [0.028, 7.099, 27.075], [2.027, 8.478, 26.984], [2.019, 10.054, 25.168], [0.011, 5.769, 29.079], [0.001, 7.068, 31.127], [1.87, 8.5, 31.199], [2.03, 10.035, 29.08], [3.883, 0.234, 25.106], [3.994, 1.657, 27.05], [6.038, 2.969, 27.057], [6.032, 4.374, 25.134], [4.012, 0.374, 29.062], [4.016, 1.667, 31.036], [5.912, 3.031, 30.978], [6.04, 4.393, 29.014], [4.018, 5.637, 25.23], [3.984, 7.083, 27.078], [6.005, 8.338, 27.167], [6.017, 10.054, 25.205], [4.009, 5.682, 28.975], [4.043, 7.072, 31.2], [6.195, 8.541, 31.305], [6.009, 10.036, 29.17]]}, "run_times": ["r²SCAN+rVV10 relaxation of a strained layer in VASP, 2 runs (32 atoms): 1,229 to 2,381 s each on 16 vCPUs (AMD EPYC).", "r²SCAN and HSE06 levels of a strained layer in VASP, 2 runs (32 atoms): 545 to 1,634 s each on 16 vCPUs (AMD EPYC).", "r²SCAN levels of a strained layer, without and with spin–orbit coupling, in VASP, 2 runs (32 atoms): 411 to 931 s each on 16 vCPUs (AMD EPYC).", "r²SCAN relaxation of the superlattice in VASP (128 atoms): 5,002 s on 60 vCPUs (AMD EPYC)."]}